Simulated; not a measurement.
{"material": "amorphous B₀.₇Hf₀.₃O₁N₀.₄₃ on monolayer MoS₂", "family": "amorphous insulators on monolayer channels", "design": {"channel": "MoS2", "host": "B", "guest": "Hf", "share": 0.3, "nitrogen": 0.3}, "what": "one cell of amorphous B₀.₇Hf₀.₃O₁N₀.₄₃", "formula": "Hf15B35N21O51", "method": "Quenched from the melt with the learned potential PET-MAD, which also gave the vibrations, and relaxed with its cell in r²SCAN (our DFT code). The gap with vibrations is from one snapshot, so its difference from the gap at rest is noisy. A gap is at Γ. It passes over one filled level for every 20 anions, and up to as many empty ones that are spread over fewer than ten atoms. The optical permittivity is from r²SCAN in VASP.", "check_against_measurements": {"summary": "This method failed its check, against 20 barriers for holes by photoemission on MoS₂ and WS₂ of one or more layers. A change of insulator was 1.31 eV off (root mean square), where 0.5 was allowed and predicting no change gives 1.28. The values were 1.0 eV off, and the worst, one each of TiO₂ and ZnO, 2.5 eV. Three changes of channel on silica were 0.95 eV off, against 0.57. Six conduction edges by internal photoemission were from 0.4 eV too low to 1.4 eV too high. These figures are from before hydrogen was tethered to the anions in the melt. The channel's gap, which the barrier for electrons subtracts, is unchecked, as are the density, the permittivity and the bonds.", "properties": {}}, "caveats": ["By our own rule, a cell is partly crystallised if its cations' strongest Bragg peak is over half a perfect crystal's. Glassy ones have 0.15 to 0.4 of it, and some lie between.", "The hybrid's gaps of these glasses can miss those of real films by about 2 eV either way. Silica's is 9.9 eV against a measured 8.9 (Afanas'ev and Stesmans, 2000)."], "quench_ps": 14.1, "partly_crystallised": false, "density_g_cm3": 4.132, "optical_permittivity_zz": 2.867, "gap_ev": {"r2scan": 4.188, "hse06": 5.147, "dielectric_dependent_pbe0": 6.767, "dielectric_dependent_pbe0_with_vibrations": 6.52}, "cations": {"B": {"anions_around": 2.914, "median_bond_angstrom": 1.394}, "Hf": {"anions_around": 5.533, "median_bond_angstrom": 2.083}}, "largest_force_left_ev_angstrom": 0.045, "structure_from_learned_potential": {"lattice_angstrom": [[11.964, 0.0, 0.0], [0.0, 11.964, 0.0], [0.0, 0.0, 11.964]], "sites_fractional": [["Hf", 0.8528, 0.1894, 0.7198], ["O", 0.9948, 0.1007, 0.6449], ["N", 0.4666, 0.3385, 0.3444], ["O", 0.1149, 0.1123, 0.1266], ["N", 0.0072, 0.2599, 0.0148], ["O", 0.9031, 0.8939, 0.832], ["O", 0.8562, 0.9633, 0.206], ["Hf", 0.5444, 0.9686, 0.1943], ["N", 0.6342, 0.2214, 0.4344], ["O", 0.2049, 0.3961, 0.0613], ["O", 0.9427, 0.3276, 0.38], ["N", 0.3769, 0.3124, 0.9403], ["N", 0.5411, 0.3314, 0.5514], ["N", 0.6177, 0.3031, 0.1992], ["B", 0.4374, 0.0852, 0.9691], ["O", 0.3981, 0.4959, 0.4465], ["B", 0.6438, 0.6209, 0.9197], ["B", 0.2978, 0.8558, 0.1949], ["Hf", 0.2344, 0.4026, 0.8967], ["Hf", 0.1097, 0.3679, 0.4044], ["O", 0.6355, 0.7362, 0.6617], ["B", 0.369, 0.4102, 0.3742], ["Hf", 0.5073, 0.6264, 0.6889], ["B", 0.5644, 0.1128, 0.4261], ["B", 0.902, 0.5869, 0.6833], ["Hf", 0.6012, 0.6722, 0.148], ["B", 0.387, 0.7884, 0.5347], ["O", 0.4123, 0.6928, 0.8063], ["N", 0.8106, 0.846, 0.6234], ["B", 0.9781, 0.4017, 0.779], ["B", 0.3804, 0.608, 0.4519], ["B", 0.866, 0.6197, 0.1679], ["O", 0.8191, 0.6675, 0.701], ["O", 0.2839, 0.8252, 0.5856], ["Hf", 0.0674, 0.5937, 0.9692], ["Hf", 0.3471, 0.0076, 0.5364], ["B", 0.8675, 0.9883, 0.8983], ["N", 0.8381, 0.947, 0.0072], ["O", 0.4414, 0.8742, 0.4909], ["O", 0.1988, 0.907, 0.1987], ["B", 0.6509, 0.2795, 0.5445], ["N", 0.8778, 0.1437, 0.3052], ["B", 0.9106, 0.0285, 0.285], ["N", 0.2389, 0.258, 0.8001], ["Hf", 0.97, 0.7994, 0.7095], ["O", 0.9843, 0.7056, 0.8684], ["B", 0.9626, 0.2227, 0.3423], ["N", 0.7606, 0.2976, 0.8298], ["O", 0.0782, 0.1992, 0.3382], ["N", 0.5991, 0.0508, 0.3309], ["B", 0.0716, 0.019, 0.6201], ["B", 0.5009, 0.3236, 0.2285], ["O", 0.9222, 0.5421, 0.2326], ["B", 0.2212, 0.6862, 0.1045], ["B", 0.7279, 0.2541, 0.9339], ["N", 0.5159, 0.0636, 0.0439], ["O", 0.6213, 0.4988, 0.6223], ["O", 0.1602, 0.6795, 0.5391], ["O", 0.4769, 0.1002, 0.4944], ["B", 0.8001, 0.9961, 0.1108], ["O", 0.7666, 0.0574, 0.6253], ["O", 0.3057, 0.9091, 0.8547], ["B", 0.9893, 0.4714, 0.1781], ["B", 0.345, 0.0059, 0.8084], ["O", 0.043, 0.9091, 0.6156], ["O", 0.3944, 0.9142, 0.2158], ["O", 0.1671, 0.3044, 0.543], ["O", 0.7407, 0.2956, 0.6117], ["B", 0.0037, 0.3701, 0.9846], ["B", 0.7845, 0.9546, 0.6205], ["O", 0.257, 0.0361, 0.4012], ["O", 0.1844, 0.741, 0.0047], ["O", 0.9265, 0.6768, 0.085], ["O", 0.2649, 0.3933, 0.339], ["O", 0.1564, 0.7574, 0.7232], ["Hf", 0.1303, 0.2206, 0.6734], ["O", 0.4735, 0.6291, 0.2391], ["O", 0.5663, 0.6111, 0.0015], ["B", 0.1978, 0.7552, 0.6145], ["O", 0.8686, 0.0882, 0.8511], ["B", 0.3307, 0.2245, 0.8709], ["O", 0.9909, 0.6367, 0.6244], ["O", 0.0673, 0.5126, 0.4839], ["Hf", 0.7101, 0.1726, 0.2749], ["O", 0.0859, 0.4252, 0.2205], ["O", 0.6644, 0.156, 0.938], ["O", 0.4395, 0.4693, 0.6795], ["Hf", 0.1452, 0.04, 0.2853], ["N", 0.0401, 0.4307, 0.8835], ["B", 0.451, 0.3321, 0.0314], ["O", 0.4218, 0.3313, 0.144], ["N", 0.1648, 0.5834, 0.1193], ["B", 0.3691, 0.672, 0.2582], ["N", 0.9855, 0.2971, 0.7272], ["B", 0.0756, 0.6019, 0.5453], ["O", 0.6184, 0.8307, 0.1519], ["O", 0.1788, 0.0586, 0.6137], ["N", 0.7031, 0.0672, 0.1231], ["O", 0.7251, 0.7032, 0.9323], ["N", 0.3078, 0.7345, 0.1713], ["O", 0.6407, 0.5537, 0.8278], ["O", 0.3749, 0.0207, 0.7032], ["O", 0.7564, 0.6331, 0.1838], ["B", 0.5351, 0.3039, 0.4346], ["B", 0.7439, 0.7505, 0.656], ["B", 0.1674, 0.4672, 0.1393], ["B", 0.643, 0.3267, 0.0854], ["O", 0.0011, 0.9819, 0.3355], ["B", 0.633, 0.0983, 0.0299], ["O", 0.9714, 0.4597, 0.062], ["N", 0.364, 0.1047, 0.8881], ["Hf", 0.8621, 0.78, 0.966], ["O", 0.5615, 0.3572, 0.0091], ["O", 0.3262, 0.6624, 0.363], ["Hf", 0.7314, 0.4355, 0.7412], ["Hf", 0.2689, 0.7482, 0.8543], ["B", 0.5234, 0.4305, 0.616], ["O", 0.2123, 0.5713, 0.8742], ["N", 0.4182, 0.6727, 0.5451], ["B", 0.0616, 0.1863, 0.0727], ["N", 0.8959, 0.4844, 0.7343], ["O", 0.746, 0.3068, 0.0374]]}, "structure_after_r2scan": {"lattice_angstrom": [[11.952, 0.311, -0.054], [0.311, 12.264, -0.031], [-0.054, -0.031, 11.43]], "sites_fractional": [["Hf", 0.8567, 0.1873, 0.7335], ["O", 0.9882, 0.1005, 0.6377], ["N", 0.4443, 0.3228, 0.3659], ["O", 0.1348, 0.1306, 0.0988], ["N", 0.02, 0.2805, 0.9893], ["O", 0.9389, 0.9029, 0.8459], ["O", 0.8554, 0.971, 0.2312], ["Hf", 0.5611, 0.9678, 0.1901], ["N", 0.6174, 0.2101, 0.4546], ["O", 0.2081, 0.4346, 0.0217], ["O", 0.9378, 0.3356, 0.3768], ["N", 0.3664, 0.2907, 0.9404], ["N", 0.5151, 0.3101, 0.5841], ["N", 0.5976, 0.2904, 0.2179], ["B", 0.4409, 0.0787, 0.9644], ["O", 0.3862, 0.4855, 0.4716], ["B", 0.6797, 0.6373, 0.9214], ["B", 0.3128, 0.8613, 0.1792], ["Hf", 0.2655, 0.3997, 0.8439], ["Hf", 0.1012, 0.3803, 0.3921], ["O", 0.6259, 0.7531, 0.654], ["B", 0.3553, 0.4074, 0.3892], ["Hf", 0.5252, 0.6378, 0.6951], ["B", 0.563, 0.0995, 0.4398], ["B", 0.8853, 0.5825, 0.6509], ["Hf", 0.6242, 0.6848, 0.1787], ["B", 0.382, 0.7796, 0.5228], ["O", 0.4361, 0.6949, 0.8232], ["N", 0.8127, 0.829, 0.6521], ["B", 0.9814, 0.4052, 0.7505], ["B", 0.3743, 0.5965, 0.4629], ["B", 0.8522, 0.6168, 0.2034], ["O", 0.7807, 0.6325, 0.6289], ["O", 0.2718, 0.8229, 0.5555], ["Hf", 0.1, 0.5861, 0.9456], ["Hf", 0.3431, 0.9958, 0.522], ["B", 0.892, 0.9921, 0.9139], ["N", 0.8525, 0.9491, 0.0207], ["O", 0.4388, 0.8582, 0.4757], ["O", 0.2208, 0.9282, 0.1743], ["B", 0.6296, 0.2655, 0.5695], ["N", 0.882, 0.1507, 0.3175], ["B", 0.9225, 0.0392, 0.2959], ["N", 0.2346, 0.2424, 0.7862], ["Hf", 0.9846, 0.8026, 0.7179], ["O", 0.9872, 0.6997, 0.8736], ["B", 0.9633, 0.2322, 0.3395], ["N", 0.777, 0.3154, 0.8495], ["O", 0.0798, 0.2125, 0.3223], ["N", 0.6043, 0.0454, 0.3381], ["B", 0.0636, 0.0173, 0.6053], ["B", 0.4795, 0.3023, 0.2458], ["O", 0.9178, 0.5236, 0.2225], ["B", 0.2191, 0.6933, 0.1082], ["B", 0.7303, 0.2703, 0.9492], ["N", 0.5291, 0.0667, 0.034], ["O", 0.5675, 0.476, 0.6651], ["O", 0.1393, 0.6909, 0.5202], ["O", 0.4801, 0.0776, 0.5116], ["B", 0.8069, 0.9997, 0.1246], ["O", 0.7679, 0.0388, 0.6612], ["O", 0.3063, 0.9007, 0.8568], ["B", 0.9911, 0.4727, 0.1511], ["B", 0.3362, 0.9955, 0.8086], ["O", 0.0371, 0.9108, 0.6097], ["O", 0.4175, 0.9022, 0.1929], ["O", 0.1622, 0.3129, 0.5347], ["O", 0.7248, 0.2869, 0.6289], ["B", 0.0218, 0.3858, 0.9516], ["B", 0.7835, 0.9375, 0.6549], ["O", 0.2803, 0.056, 0.3749], ["O", 0.1896, 0.741, 0.9965], ["O", 0.8822, 0.691, 0.1204], ["O", 0.2569, 0.4116, 0.3349], ["O", 0.1642, 0.7589, 0.7136], ["Hf", 0.124, 0.2142, 0.6555], ["O", 0.483, 0.6572, 0.252], ["O", 0.6344, 0.6142, 0.0262], ["B", 0.1895, 0.7587, 0.5953], ["O", 0.8911, 0.0932, 0.8713], ["B", 0.3169, 0.2069, 0.8718], ["O", 0.978, 0.6461, 0.621], ["O", 0.0551, 0.5238, 0.4741], ["Hf", 0.7081, 0.1691, 0.2889], ["O", 0.0909, 0.4264, 0.1948], ["O", 0.6723, 0.1733, 0.9387], ["O", 0.3869, 0.4252, 0.7209], ["Hf", 0.1589, 0.0598, 0.2625], ["N", 0.0602, 0.4378, 0.844], ["B", 0.4324, 0.3142, 0.0403], ["O", 0.4009, 0.3003, 0.1559], ["N", 0.1629, 0.5965, 0.1259], ["B", 0.3707, 0.679, 0.2651], ["N", 0.9783, 0.2947, 0.7128], ["B", 0.0601, 0.6144, 0.534], ["O", 0.6529, 0.8357, 0.1561], ["O", 0.1678, 0.0541, 0.5825], ["N", 0.7095, 0.0737, 0.126], ["O", 0.7413, 0.7285, 0.9085], ["N", 0.3044, 0.7412, 0.1768], ["O", 0.6623, 0.5709, 0.8262], ["O", 0.3567, 0.0078, 0.6963], ["O", 0.7564, 0.6299, 0.2653], ["B", 0.5116, 0.2864, 0.461], ["B", 0.7377, 0.74, 0.6434], ["B", 0.1728, 0.4815, 0.1238], ["B", 0.6211, 0.3265, 0.1033], ["O", 0.0258, 0.9979, 0.3287], ["B", 0.6417, 0.1074, 0.0264], ["O", 0.9788, 0.476, 0.0292], ["N", 0.3546, 0.0902, 0.89], ["Hf", 0.8737, 0.7835, 0.982], ["O", 0.5368, 0.3566, 0.024], ["O", 0.3224, 0.6435, 0.3643], ["Hf", 0.7319, 0.4319, 0.7407], ["Hf", 0.2816, 0.7439, 0.85], ["B", 0.4785, 0.4033, 0.6564], ["O", 0.2338, 0.578, 0.8439], ["N", 0.4136, 0.6673, 0.5534], ["B", 0.0784, 0.206, 0.045], ["N", 0.8919, 0.4818, 0.7049], ["O", 0.7285, 0.3194, 0.0593]]}, "run_times": ["r²SCAN and HSE06 on the channel in our DFT code, 2 runs (3 to 12 atoms): 8 to 30 s each on 16 vCPUs (AMD EPYC, Intel Xeon).", "melt, quench and vibrations of the glass with PET-MAD, 6 runs (122 atoms): 2,668 to 2,915 s each on 4 vCPUs (AMD EPYC).", "r²SCAN relaxation of the glass in our DFT code, 6 runs (122 atoms): 206 to 900 s each on 16 vCPUs (AMD EPYC).", "levels of the glass in our DFT code, once with HSE06 and twice with dielectric-dependent PBE0, 6 runs (122 atoms): 377 to 585 s each on 16 vCPUs (AMD EPYC, Intel Xeon).", "melt and quench of the film with PET-MAD, 16 runs (148 atoms): 1,436 to 3,678 s each on 4 vCPUs (AMD EPYC, Intel Xeon).", "relaxation of the sheet on the film with PET-MAD and D3, 16 runs (184 atoms): 449 to 815 s each on 4 vCPUs (AMD EPYC).", "r²SCAN+rVV10 relaxation of the stack in our DFT code, 16 runs (184 atoms): 86 to 371 s each on 16 vCPUs (AMD EPYC, Intel Xeon)."]}